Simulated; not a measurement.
{"formula": "C13H9ClFNO", "space_group": "Cc", "property": "effective masses", "method": {"name": "r²SCAN+rVV10 without spin–orbit coupling or phonons, as the bare bands' conductivity masses, averaged over each edge's carriers at 300 K", "program": "The DFT code and BoltzTraP2 26.3.1"}, "notes": ["A carrier's mass is the harmonic mean over directions.", "The distance to the next band is the least at one k-point, among the states within 0.1 eV of the edge.", "A density-of-states mass gives the effective density of states at 300 K, and can lie under the conductivity mass where a band isn't parabolic.", "Values are capped at 50 mₑ. A heavier mass is only rough, and the interpolation's noise can make it far too light.", "Coordinates of k are in the reciprocal axes of the conventional cell.", "The remaining notes are on the crystal's structure and ground state.", "In a crystal of molecules, the gap in r²SCAN+rVV10 was typically 35 to 45% narrower than by G₀W₀ in our tests."], "structure": {"cell": {"a": 22.357, "b": 5.341, "c": 9.589, "beta": 107.05}, "sites": [["C", "4a", 0, 0.0091, 0], ["C", "4a", 0.0136, 0.2095, 0.0955], ["C", "4a", 0.1427, 0.2285, 0.8411], ["C", "4a", 0.1459, 0.4223, 0.9399], ["C", "4a", 0.1954, 0.0867, 0.8464], ["C", "4a", 0.2025, 0.4759, 0.0442], ["C", "4a", 0.2518, 0.1404, 0.9515], ["C", "4a", 0.2555, 0.3357, 0.0504], ["C", "4a", 0.3478, 0.0873, 0.5727], ["C", "4a", 0.3909, 0.4237, 0.448], ["C", "4a", 0.4018, 0.2217, 0.5445], ["C", "4a", 0.4396, 0.4374, 0.9259], ["C", "4a", 0.4637, 0.159, 0.6179], ["H", "4a", 0.0616, 0.2615, 0.1505], ["H", "4a", 0.0988, 0.1878, 0.7593], ["H", "4a", 0.1047, 0.468, 0.4352], ["H", "4a", 0.1934, 0.0654, 0.2701], ["H", "4a", 0.2056, 0.3709, 0.6201], ["H", "4a", 0.3, 0.3786, 0.1295], ["H", "4a", 0.315, 0.0179, 0.3543], ["H", "4a", 0.3431, 0.4775, 0.3919], ["H", "4a", 0.4303, 0.2759, 0.855], ["O", "4a", 0.343, 0.0689, 0.6971], ["N", "4a", 0.3056, 0.0011, 0.9518], ["Cl", "4a", 0.4799, 0.0902, 0.2383], ["F", "4a", 0.0482, 0.1225, 0.4802]], "relaxed_in": "r²SCAN+rVV10", "starting_structure": "a measured one from the Crystallography Open Database"}, "values": {"electron_mass_mₑ": 7.0, "electron_masses_by_direction_mₑ": {"at 7° from a": 5.7, "at 7° from the normal to the ab plane": 7.4, "along b": 8.3}, "electron_density_of_states_mass_mₑ": 5.0, "effective_density_of_conduction_states_at_300_K_per_cm3": 2.8e+20, "conduction_bottom_at": "Γ", "distance_to_the_next_conduction_band_eV": 0.0, "hole_mass_mₑ": 13, "hole_masses_by_direction_mₑ": {"along b": 4.7, "along c": 42, "normal to the bc plane": "over 50"}, "hole_density_of_states_mass_mₑ": 13, "effective_density_of_valence_states_at_300_K_per_cm3": 1.1e+21, "valence_top_at": "zone-boundary point k = (0.5, 0.5, 0)", "distance_to_the_next_valence_band_eV": 0.0}, "ground_state": {"method": "r²SCAN+rVV10", "program": "dft", "energy_above_hull_meV_per_atom": 274, "magnetic_order": "none"}, "notes_on_the_results": {"notes": ["Holes, whose edge lies at the zone-boundary point k = (0.5, 0.5, 0): 4.70 mₑ along b, 41.6 along c and 1200 normal to the bc plane, with a harmonic mean of 12.6. Their density-of-states mass, with all bands and valleys, is 12.7 mₑ. At the edge's own wavevector, the next band lies 0.04 eV lower. Among the states within 0.1 eV of the edge, that vertical distance falls to zero.", "The remaining notes are on the crystal's structure and ground state.", "Its volume ends 6% smaller than in the measured structure from which it began. The calculation leaves out thermal and zero-point expansion."], "on_the_method": {"known_error": "We have no test on crystals of molecules or on bands as narrow as its electrons' and holes', whose masses depend strongly on the functional, and whose real carriers often hop as small polarons."}}, "run_times": {"this_property": ["r²SCAN+rVV10 single point with band energies, 5 runs (52 atoms, 20 k-points): from 13 s (bands at 17 k-points) to 2.7 min (bands at 320 k-points) on 16 vCPUs, summing to 5.8 min.", "BoltzTraP2, band interpolation and Boltzmann transport (52 atoms, 9 bands, 191 irreducible k-points): 4 s on 4 vCPUs (AMD EPYC).", "Together these used 92 vCPU-minutes."]}}